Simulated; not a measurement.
{"material": "amorphous SiO₂/largely crystalline HfO₂ with an oxide layer of 75% Pa and 25% V", "family": "dipole layers between amorphous silica and largely crystalline hafnia", "design": {"dopant": "V", "codopant": "Pa", "share": 75}, "added_cations_1e14_per_cm2": {"Pa": 5.44, "V": 1.81}, "method": "Learned potentials made this structure. NEP89 quenched the two films, and PET-MAD relaxed them, and then, with every mass set to 25 u, melted the middle of the stack at 5000 K, held it at 3200 K for 4.5 ps, cooled it to 1400 K in 9 ps and then to 100 K, and relaxed it. r²SCAN at 500 eV (PAW, Γ point, dipole correction) then relaxed it for up to 12 steps, towards 0.12 eV/Å. Atoms tagged 0 stayed where the potentials put them, and those tagged 2 moved as one body. The undoped stacks' and crystalline oxides' values were calculated beforehand in the DFT code, with the same PAW files. A threshold shift is the vacuum step of a blank, which is the same stack with a layer of HfO₂, less this stack's.", "check_against_measurements": "This method missed its check: for six elements, differences between mean shifts were 0.32 V off, where 0.25 was allowed and predicting no change gives 0.44. That supports a large change's direction, and not its size. The other quantities are unchecked. No measured shift was compared for Pa. No measured shift was compared for V.", "limits": "There is no silicon channel, gate metal or fixed charge, and the layer was put at the interface by hand. The potentials have no explicit long-range electrostatics. PET-MAD's energies favour large dipoles more than r²SCAN's do, so it probably exaggerates differences between layers. The slab's free faces can set its gap. The melt's height is fixed by an assumed volume for each oxide, which the added thickness mostly repeats.", "note": "This is one small glass. Its step scatters from glass to glass by 0.6 to 1.2 V, depending on the layer, so only the mean of many is a prediction. A state's shares are as the DFT code divides it among the atoms, and another division would give other shares.", "zero_of_the_shifts": "The blank only adds HfO₂ to HfO₂, which should shift nothing, yet its vacuum step lies 0.26 ± 0.05 V from that of the stack with no layer, for an unknown cause. So the zero of these shifts is unsure by about that much, and those from the blank were mostly more negative than the measured ones.", "threshold_shift_of_all_cells_V": {"mean": -0.267, "standard_error": 0.06, "cells": 127, "mean_from_the_stack_with_no_layer": -0.001}, "r2SCAN": {"vacuum_step_hafnia_less_silica_eV": -1.059, "slab_gap_eV": 1.85, "highest_filled_state_shares": {"Si": 0.0, "O": 0.95, "Hf": 0.05, "V": 0.0, "Pa": 0.0}, "lowest_empty_state_shares": {"Si": 0.01, "O": 0.25, "Hf": 0.0, "V": 0.65, "Pa": 0.09}, "threshold_shift_V": -1.343, "largest_force_left_eV_per_angstrom": 0.384, "dopants": {"Pa": {"effective_coordination_number": 4.84, "oxygen_bond_angstrom": 2.131, "share_of_its_oxygens_on_Si": 0.44, "share_of_its_oxygens_on_Hf": 0.52}, "V": {"effective_coordination_number": 4.26, "oxygen_bond_angstrom": 1.766, "share_of_its_oxygens_on_Si": 0.3, "share_of_its_oxygens_on_Hf": 0.4}}, "Si_O_Si_bridges": 39, "oxygens_on_one_Si": 18, "O_O_bonds": 0}, "structure_from_the_learned_potentials": {"cell_angstrom": [10.5, 10.5, 30.0], "elements": "Si O O O O O Si Si Si O O Si O O O O Si O Si O O Si Si O O O Si O O Si O O Si Si O Si O Si O O Si Si Si O O O O O Si O O O O O O O O O Si O O O Si O Si O Si O O O Si O Hf Hf Hf O O O O O O O O O O O O Hf Hf Hf O O Hf Hf Hf O Hf Hf O Hf Hf O O O O O Hf O O O Hf Hf O Hf O O O Hf O Hf O O O O O O O O Hf O O O O O O Hf Hf Hf O Hf O O O O O O V O Pa V O O O O Pa O O O Pa O O O O O O O O O Pa O Pa Pa", "tags": "1110001011101001010110000001010001111000110010010101001010110110100101012222112221122111111211222121212111221111211122122111122222122121222111221111111111111111111111111111", "positions_angstrom": [[9.638, 6.328, 11.307], [8.904, 5.468, 10.117], [4.453, 10.028, 10.249], [1.648, 9.165, 5.832], [3.771, 7.743, 5.454], [7.476, 1.032, 6.095], [4.667, 4.254, 14.673], [8.667, 5.42, 8.508], [6.346, 5.014, 12.252], [6.525, 0.814, 13.991], [6.081, 3.961, 11.027], [5.131, 8.196, 6.241], [5.825, 3.185, 15.063], [7.151, 5.95, 8.388], [3.136, 3.356, 7.397], [3.393, 3.312, 14.199], [9.757, 3.975, 6.486], [7.543, 4.252, 13.069], [4.71, 3.02, 7.369], [4.03, 2.388, 11.332], [1.947, 4.388, 9.503], [0.182, 9.459, 6.448], [2.316, 7.725, 6.15], [6.136, 0.165, 8.117], [9.752, 8.157, 6.111], [8.655, 4.036, 7.674], [6.038, 0.501, 6.558], [1.97, 9.538, 11.055], [9.465, 2.635, 5.681], [1.292, 4.659, 10.953], [4.958, 1.707, 6.431], [1.26, 6.576, 5.731], [10.224, 6.617, 6.296], [3.501, 8.975, 11.056], [3.527, 0.899, 13.338], [5.413, 2.581, 10.477], [4.213, 5.2, 15.909], [5.891, 5.716, 7.399], [1.317, 1.88, 8.699], [0.708, 3.971, 7.203], [5.968, 10.319, 9.716], [2.37, 7.95, 17.191], [0.189, 0.71, 8.858], [9.818, 6.382, 7.867], [6.865, 8.997, 12.65], [0.458, 9.828, 8.024], [9.933, 0.17, 5.732], [6.346, 1.224, 10.528], [9.016, 1.282, 6.448], [9.413, 4.814, 16.933], [6.062, 6.858, 6.225], [10.234, 0.488, 10.364], [9.345, 1.273, 8.069], [4.539, 5.926, 8.291], [3.603, 7.608, 10.146], [2.402, 7.455, 7.76], [5.702, 9.009, 15.053], [9.585, 5.311, 5.558], [6.798, 1.901, 15.213], [5.132, 5.091, 13.335], [4.741, 8.423, 7.812], [6.683, 6.531, 11.666], [6.836, 9.706, 14.097], [5.104, 2.772, 8.914], [7.285, 8.056, 11.422], [5.697, 9.625, 5.735], [1.774, 3.389, 8.268], [9.479, 5.723, 12.792], [5.662, 4.224, 6.8], [6.519, 1.034, 16.529], [3.788, 7.325, 8.567], [6.841, 8.968, 10.127], [4.517, 4.366, 24.106], [8.017, 9.619, 24.124], [6.267, 1.702, 23.009], [8.017, 0.587, 22.732], [2.756, 7.242, 20.93], [4.609, 1.238, 18.832], [6.268, 8.324, 24.494], [4.518, 3.113, 22.521], [8.021, 8.368, 22.539], [5.826, 8.854, 18.07], [2.339, 4.225, 12.087], [6.265, 5.514, 24.539], [6.264, 0.268, 24.545], [9.824, 4.198, 20.63], [1.683, 6.504, 17.154], [1.01, 3.059, 20.131], [5.588, 7.382, 16.594], [10.124, 2.69, 16.391], [8.34, 2.476, 15.177], [4.517, 0.586, 22.724], [7.724, 7.96, 19.215], [9.76, 5.298, 18.946], [4.516, 9.62, 24.121], [1.016, 0.587, 22.725], [1.017, 4.368, 24.112], [8.08, 2.993, 20.449], [4.519, 8.366, 22.538], [6.316, 0.425, 18.34], [8.015, 4.366, 24.11], [2.631, 1.909, 20.964], [2.767, 0.27, 24.542], [0.969, 1.272, 15.985], [1.329, 1.867, 12.617], [9.303, 6.95, 19.85], [2.768, 6.956, 23.018], [9.763, 3.074, 24.485], [10.406, 9.456, 19.991], [10.122, 7.293, 15.078], [4.413, 2.636, 20.288], [9.536, 0.612, 19.032], [9.77, 8.326, 24.495], [2.423, 1.615, 17.346], [7.811, 1.815, 18.871], [5.084, 4.588, 20.228], [8.018, 5.842, 22.726], [9.766, 1.705, 23.013], [7.683, 4.628, 19.376], [9.768, 6.957, 23.02], [2.769, 5.515, 24.539], [1.765, 3.495, 16.658], [9.343, 0.676, 17.051], [8.883, 8.42, 17.436], [2.954, 3.194, 18.843], [2.768, 3.075, 24.477], [1.012, 3.114, 22.528], [9.768, 0.27, 24.546], [2.767, 1.703, 23.008], [8.016, 3.114, 22.524], [1.363, 0.788, 18.9], [9.767, 5.515, 24.54], [1.018, 5.839, 22.725], [8.315, 9.481, 14.665], [1.017, 8.365, 22.538], [4.369, 7.818, 20.011], [1.017, 9.621, 24.12], [6.268, 6.957, 23.018], [6.266, 3.072, 24.478], [2.78, 4.905, 17.602], [9.797, 1.705, 20.82], [7.815, 9.948, 19.469], [4.518, 5.839, 22.721], [2.767, 8.327, 24.492], [8.951, 7.845, 11.329], [3.843, 8.742, 12.629], [2.909, 2.577, 12.695], [1.433, 9.145, 16.678], [3.497, 9.784, 14.548], [5.962, 5.067, 18.816], [4.443, 6.346, 18.348], [3.753, 9.739, 20.5], [2.804, 8.45, 18.654], [1.156, 9.613, 13.978], [0.354, 10.23, 12.209], [5.584, 3.879, 17.818], [6.254, 7.33, 20.568], [10.292, 2.724, 18.462], [1.793, 9.573, 20.463], [6.912, 6.492, 17.932], [10.494, 3.666, 11.164], [1.246, 4.911, 19.181], [0.741, 6.205, 10.996], [6.988, 6.568, 15.296], [10.326, 3.87, 14.59], [3.629, 0.524, 16.19], [3.632, 7.974, 16.133], [9.316, 0.995, 12.924], [9.959, 9.356, 15.945], [6.275, 2.046, 20.918], [9.413, 3.089, 12.87], [8.858, 5.76, 15.026]]}, "structure_after_r2SCAN": {"cell_angstrom": [10.5, 10.5, 30.0], "elements": "Si O O O O O Si Si Si O O Si O O O O Si O Si O O Si Si O O O Si O O Si O O Si Si O Si O Si O O Si Si Si O O O O O Si O O O O O O O O O Si O O O Si O Si O Si O O O Si O Hf Hf Hf O O O O O O O O O O O O Hf Hf Hf O O Hf Hf Hf O Hf Hf O Hf Hf O O O O O Hf O O O Hf Hf O Hf O O O Hf O Hf O O O O O O O O Hf O O O O O O Hf Hf Hf O Hf O O O O O O V O Pa V O O O O Pa O O O Pa O O O O O O O O O Pa O Pa Pa", "tags": "1110001011101001010110000001010001111000110010010101001010110110100101012222112221122111111211222121212111221111211122122111122222122121222111221111111111111111111111111111", "positions_angstrom": [[9.75, 6.35, 11.284], [8.979, 5.489, 10.11], [4.599, 9.996, 10.269], [1.648, 9.165, 5.832], [3.771, 7.743, 5.454], [7.476, 1.032, 6.095], [4.963, 4.068, 14.528], [8.667, 5.42, 8.508], [6.637, 4.957, 12.158], [6.876, 0.736, 13.892], [6.254, 3.933, 10.937], [5.131, 8.196, 6.241], [6.111, 3.011, 14.915], [7.151, 5.95, 8.388], [3.136, 3.356, 7.397], [3.71, 3.11, 14.017], [9.757, 3.975, 6.486], [7.904, 4.196, 12.875], [4.71, 3.02, 7.369], [4.189, 2.334, 11.338], [1.964, 4.359, 9.517], [0.182, 9.459, 6.448], [2.316, 7.725, 6.15], [6.136, 0.165, 8.117], [9.752, 8.157, 6.111], [8.655, 4.036, 7.674], [6.038, 0.501, 6.558], [2.135, 9.518, 10.877], [9.465, 2.635, 5.681], [1.332, 4.584, 10.981], [4.958, 1.707, 6.431], [1.26, 6.576, 5.731], [10.224, 6.617, 6.296], [3.646, 8.926, 11.022], [3.36, 0.706, 13.173], [5.538, 2.569, 10.436], [4.427, 4.889, 15.788], [5.891, 5.716, 7.399], [1.317, 1.88, 8.699], [0.708, 3.971, 7.203], [6.082, 10.306, 9.701], [2.823, 7.842, 17.017], [0.189, 0.71, 8.858], [9.818, 6.382, 7.867], [7.175, 8.957, 12.606], [0.458, 9.828, 8.024], [9.933, 0.17, 5.732], [6.478, 1.22, 10.48], [9.016, 1.282, 6.448], [9.917, 4.74, 16.762], [6.062, 6.858, 6.225], [10.233, 0.505, 10.367], [9.345, 1.273, 8.069], [4.539, 5.926, 8.291], [3.691, 7.552, 10.15], [2.402, 7.455, 7.76], [5.898, 8.994, 14.922], [9.585, 5.311, 5.558], [7.144, 1.796, 15.131], [5.44, 4.983, 13.262], [4.741, 8.423, 7.812], [6.893, 6.51, 11.601], [7.125, 9.632, 14.065], [5.104, 2.772, 8.914], [7.479, 8.04, 11.335], [5.697, 9.625, 5.735], [1.774, 3.389, 8.268], [9.561, 6.059, 12.865], [5.662, 4.224, 6.8], [6.948, 0.95, 16.464], [3.788, 7.325, 8.567], [6.972, 8.964, 10.076], [5.074, 4.164, 23.749], [8.574, 9.416, 23.767], [6.823, 1.5, 22.652], [8.574, 0.384, 22.375], [3.347, 7.065, 20.579], [4.977, 1.205, 18.5], [6.825, 8.122, 24.136], [5.074, 2.911, 22.164], [8.577, 8.166, 22.182], [6.206, 8.949, 18.073], [2.366, 4.06, 12.085], [6.821, 5.311, 24.182], [6.82, 0.065, 24.188], [10.36, 4.092, 20.419], [2.054, 6.444, 17.129], [1.5, 2.928, 19.924], [6.108, 7.565, 16.568], [10.673, 2.657, 16.222], [8.655, 2.448, 14.98], [5.074, 0.384, 22.367], [8.456, 7.99, 19.441], [10.367, 5.279, 18.788], [5.073, 9.418, 23.764], [1.573, 0.385, 22.368], [1.573, 4.165, 23.755], [8.656, 2.906, 20.108], [5.076, 8.164, 22.181], [6.772, 0.444, 18.348], [8.572, 4.164, 23.753], [3.145, 1.749, 20.626], [3.323, 0.068, 24.185], [1.546, 1.217, 15.744], [1.228, 1.775, 12.527], [10.01, 6.853, 19.925], [3.325, 6.754, 22.662], [10.32, 2.872, 24.128], [10.82, 9.434, 20.012], [10.279, 7.263, 15.399], [4.922, 2.554, 20.0], [10.002, 0.415, 18.715], [10.326, 8.124, 24.138], [2.961, 1.529, 17.162], [8.398, 1.741, 18.529], [5.764, 4.366, 19.696], [8.574, 5.639, 22.369], [10.323, 1.502, 22.656], [8.35, 4.651, 19.169], [10.325, 6.755, 22.663], [3.325, 5.313, 24.182], [2.156, 3.446, 16.499], [9.867, 0.75, 16.687], [9.787, 8.864, 17.734], [3.494, 3.139, 18.559], [3.325, 2.872, 24.12], [1.569, 2.912, 22.17], [10.324, 0.067, 24.189], [3.324, 1.501, 22.651], [8.573, 2.912, 22.167], [1.805, 0.6, 18.57], [10.323, 5.312, 24.182], [1.575, 5.637, 22.368], [8.47, 9.279, 14.867], [1.574, 8.163, 22.181], [4.954, 7.832, 19.826], [1.573, 9.419, 23.763], [6.824, 6.755, 22.661], [6.822, 2.87, 24.122], [3.214, 4.826, 17.418], [10.31, 1.584, 20.502], [8.247, 9.967, 19.491], [5.075, 5.637, 22.364], [3.324, 8.125, 24.135], [9.139, 7.896, 11.142], [3.986, 8.642, 12.58], [3.001, 2.396, 12.624], [1.996, 9.01, 16.279], [3.638, 9.602, 14.499], [6.726, 5.208, 18.487], [5.153, 6.381, 18.094], [4.198, 9.682, 20.307], [3.28, 8.421, 18.429], [1.275, 9.367, 13.835], [0.551, 10.096, 12.069], [6.671, 4.283, 17.197], [6.817, 7.157, 20.399], [10.803, 2.675, 18.253], [2.244, 9.465, 20.206], [7.718, 6.797, 17.89], [10.467, 3.694, 11.18], [1.799, 4.794, 19.081], [0.854, 6.157, 11.033], [7.283, 6.512, 15.257], [10.595, 3.812, 14.351], [4.123, 0.437, 15.938], [4.102, 7.746, 16.001], [9.515, 0.623, 13.017], [10.377, 9.366, 15.788], [6.776, 1.786, 20.455], [9.624, 2.746, 12.862], [9.118, 5.646, 14.971]]}, "run_times": ["melt and quench of 2 cells with the learned potential PET-MAD, 64 runs (172 atoms): 1,989 to 6,439 s each on 4 vCPUs (AMD EPYC, Intel Xeon).", "r²SCAN relaxation, 128 runs (172 atoms): 423 to 2,079 s each on 16 vCPUs (AMD EPYC, Intel Xeon).", "HSE06 single point, 4 runs (172 atoms): 623 to 1,666 s each on 16 vCPUs (AMD EPYC, Intel Xeon)."]}